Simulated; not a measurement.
{"formula": "KTl2UBr8", "space_group": "P2/m", "property": "band gap", "method": {"name": "HSE06, without phonons or spin–orbit coupling", "program": "dft", "known_error": "We have no test on such magnets, and in our tests on four magnetic dioxides of actinides HSE06 missed the measured gap by 0.3 eV on average."}, "notes": ["Whether the gap is direct is judged in the zone of the magnetic cell, which is twice as large as the crystal's primitive cell and folds its bands.", "Spin–orbit coupling, which is left out, splits a partly filled f shell, and may change this gap markedly.", "The remaining notes are on the crystal's structure and ground state.", "A partly filled 5f shell has several states in r²SCAN, and a calculation can end in one that is up to 0.1 eV per atom above the lowest, with another gap and another ranking of the magnetic orders.", "The ground state's moments on uranium are the spins alone, without the orbital moments that spin–orbit coupling brings. The real moments on uranium, and their order, may be quite different, or they may vanish.", "r²SCAN puts the filled 5f levels of uranium too high and the empty ones too low, so the real gap may be much wider than r²SCAN's, as it was by 1.5 to 2 eV in our tests of three dioxides.", "r²SCAN+rVV10 can choose the wrong magnetic order, or give one to a crystal that really has none."], "caution": "The crystal's structure or ground state is in some doubt; see the notes after the results.", "values": {"band_gap_eV": 1.51, "gap_type": "indirect, but nearly direct", "least_direct_gap_eV": 1.54, "band_gap_with_spin_orbit_eV": null}, "structure": {"cell": {"a": 6.447, "b": 9.205, "c": 7.939, "beta": 87.72}, "sites": [["K", "1a", 0, 0, 0], ["Tl", "2l", 0.5, 0.2409, 0.5], ["U", "1b", 0, 0.5, 0], ["Br", "2m", 0.2963, 0, 0.3091], ["Br", "2n", 0.193, 0.5, 0.2925], ["Br", "4o", 0.2604, 0.2927, 0.878]], "relaxed_in": "r²SCAN+rVV10", "starting_structure": "a calculated one from the Alexandria database"}, "ground_state": {"method": "r²SCAN+rVV10", "program": "dft", "energy_above_hull_meV_per_atom": 66, "band_gap_eV": 0.86, "band_gap_with_spin_orbit_eV": 0.75, "magnetic_order": "antiferromagnetic", "kind_of_order_is_decided_in_this_method": false}, "notes_on_the_results": {"notes": ["HSE06 with spin–orbit coupling isn't set up here for magnets. The change that the coupling makes in r²SCAN+rVV10 would leave a gap of 1.40 eV, but what it does to this partly filled shell there needn't hold in HSE06.", "The remaining notes are on the crystal's structure and ground state.", "The magnetic order is undecided, since the lowest states are too close to rank with confidence.", "The gap depends on the order: in r²SCAN+rVV10 and on the same k-points, another state, with a net moment of 1.0 μB per formula unit, has a gap that is 0.10 eV narrower."]}, "run_times": {"this_property": ["HSE06 single point with band energies, 2 runs (24 atoms, 8 k-points, bands at 4 k-points, spin-polarised): 9.7 to 10 min each on 32 vCPUs (Intel Xeon).", "PBEsol+U single point, 2 runs (24 atoms, 4 k-points, spin-polarised): 34 s to 3.9 min each on 4 vCPUs (Intel Xeon).", "PBEsol+U search for the lowest filling of the orbitals (24 atoms, 4 k-points, spin-polarised, light settings): 9.8 min on 4 vCPUs (Intel Xeon).", "Together these used 12 vCPU-hours."]}}